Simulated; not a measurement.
{"formula": "Hf2CoIr", "space_group": "P4/mmm", "property": "Mössbauer parameters", "of": {"nucleus": "193Ir"}, "method": {"name": "r²SCAN", "program": "dft", "known_error": "These runs use the DFT code's usual PAW data, as the ground state did."}, "notes": ["The hyperfine field rests on the calculated magnetic order, leaves out its orbital and dipolar parts, which can be as large, and isn't given as a value. It has hardly been tested at this nucleus, and may be several times off.", "Spin–orbit coupling is left out, which can move the gradients at and beside Hf and Ir. In our tests it moved some heavy elements' by next to nothing, and Bi's in Bi₂Se₃ by over half.", "The gradients are those of the magnetic state, whose order, uneven filling of the orbitals or slight distortion can give a site a gradient or an asymmetry that the structure's symmetry forbids.", "The remaining notes are on the crystal's structure and ground state.", "r²SCAN puts the magnetic metals Cr, Fe and Co too low in energy beside many of their compounds, so one that has been made can seem unstable, most of all where that element is among its competing phases.", "r²SCAN can give a metal moments that are too large, or that the real one lacks, and can choose the wrong order."], "caution": "The crystal's structure or ground state is in some doubt; see the notes after the results.", "structure": {"cell": {"a": 3.197, "c": 6.536}, "sites": [["Hf", "2g", 0, 0, 0.2417], ["Co", "1c", 0.5, 0.5, 0], ["Ir", "1d", 0.5, 0.5, 0.5]], "relaxed_in": "r²SCAN", "starting_structure": "a calculated one from the Alexandria database"}, "values": {"sites": {"Ir": {"isomer_shift_mm_per_s": 1.4, "quadrupole_splitting_mm_per_s": -2.9, "Vzz_1e21_V_per_m2": -18.8, "asymmetry": 0, "Vzz_axis": "along c", "contact_hyperfine_field_T": null}}}, "ground_state": {"method": "r²SCAN", "program": "dft", "energy_above_hull_meV_per_atom": 29, "magnetic_order": "ferrimagnetic"}, "notes_on_the_results": {"notes": ["The parameters are for atoms at rest. Velocities are for the γ ray of 73 keV. The splitting has the sign of eQVzz, for the ground level's tabulated quadrupole moment Q of +751 mb (Stone, IAEA, INDC(NDS)-0833, 2021).", "At Ir the calculation gives a contact hyperfine field of +45.2 T, counted as positive along the crystal's net spin moment.", "By Löwdin's projections in the DFT code, Ir's d orbitals hold 7.97 electrons, and dxy + dx²−y² − (dxz + dyz)/2 − dz² is +0.03, with z along the axis of Vzz. These counts move charge from anions to cations, so they compare only between sites with like neighbours, and to about 0.03 electron. A positive imbalance makes Vzz more positive, but uneven p orbitals, which aren't counted, often outweigh it.", "The isomer shift is against Ir metal, from the density at the nucleus by a straight line that is fitted to the measured shifts of 7 sites. So few sites make the known error itself unsure, and five of them are complex ions, which we calculated in salts of our own choice.", "The remaining notes are on the crystal's structure and ground state.", "The crystal lies 29 meV per atom above another structure of this formula, one from the Materials Project in space group Fm-3m.", "Against the structure on which the magnetic orders were first compared, the lowest one's relaxation strains the crystal by up to 1.9%."]}, "run_times": {"this_property": ["r²SCAN single point with electric field gradients (8 atoms, 2,888 k-points, spin-polarised): 3.2 min on 16 vCPUs (Intel Xeon).", "r²SCAN single point with electric field gradients on a coarser k-mesh as a check (8 atoms, 1,452 k-points, spin-polarised): 12 min on 4 vCPUs (Intel Xeon).", "r²SCAN single point (8 atoms, 676 k-points, spin-polarised): 2.1 min on 4 vCPUs (AMD EPYC).", "Together these used 1.8 vCPU-hours."]}}